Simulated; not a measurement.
{"formula": "InVO4", "space_group": "I4_1/amd", "property": "spin–orbit splittings at the band edges", "method": {"name": "r²SCAN with spin–orbit coupling", "program": "dft", "known_error": "In our tests on 11 semiconductors with no atom heavier than tellurium, r²SCAN's split-off energies were typically 5% under the measured ones (in Carrier and Wei, arXiv:cond-mat/0403409), while its gaps are usually too narrow, and its spin splittings have had only one test against measurement (Sakano et al., arXiv:1205.3005)."}, "notes": ["The bands, and so the gap, were made self-consistent with spin–orbit coupling, with no atom moved.", "The crystal has an inversion, which with time reversal keeps every level twofold, so no band's spins are split.", "The remaining notes are on the crystal's structure and ground state.", "In our tests on thirteen oxides of pentavalent V, the gap in r²SCAN was from 13% narrower than the measured one to 30% wider, and more often wider."], "structure": {"origin_choice": 2, "cell": {"a": 6.807, "c": 6.33}, "sites": [["In", "4a", 0, 0.75, 0.125], ["V", "4b", 0, 0.25, 0.375], ["O", "16h", 0, 0.0551, 0.2051]], "relaxed_in": "r²SCAN", "starting_structure": "a calculated one from the Open Quantum Materials Database"}, "values": {"r²SCAN_gap_without_the_coupling_eV": 3.01, "r²SCAN_gap_with_the_coupling_eV": 3.01, "valence_top_at": "Γ", "conduction_bottom_at": "Γ", "valence_spin_splitting_meV": 0, "valence_spin_splitting_coefficient_α_eV_Å": 0, "conduction_spin_splitting_meV": 0, "conduction_spin_splitting_coefficient_α_eV_Å": 0}, "ground_state": {"method": "r²SCAN", "program": "dft", "energy_above_hull_meV_per_atom": 61, "magnetic_order": "none"}, "notes_on_the_results": {"notes": ["Without the coupling, neither edge is a threefold level that lies clear of the other bands, so no split-off energy is given.", "The remaining notes are on the crystal's structure and ground state.", "The crystal lies 61 meV per atom above another structure of this formula, a measured one (COD 2106117) in space group Cmcm."]}, "run_times": {"this_property": ["r²SCAN+SOC single point with band energies (12 atoms, 4×4×4 k-mesh, with a search for the band edges over many further k-points): 3 s on 16 vCPUs (AMD EPYC)."]}}